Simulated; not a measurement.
{"formula": "SrNi(PO4)2", "space_group": "C2/m", "property": "band gap", "method": {"name": "HSE06, without phonons or spin–orbit coupling, but for the values that name the coupling", "program": "dft", "known_error": "In our tests on eight compounds of Cr, Fe, Co or Ni without moments, HSE06's gap was always wider than the measured one, by 0.5 to 2.3 eV, about as much as it lay above plain r²SCAN's."}, "notes": ["If this gap lies between the filled and the empty d levels of Ni, HSE06 may overstate it, since in pyrite it sets such levels over 1 eV farther apart than GW does (Zhang and Jiang, 2021, Front. Chem. 9, 747972).", "Coordinates of k are in the reciprocal axes of the conventional cell."], "structure": {"cell": {"a": 7.732, "b": 5.091, "c": 7.264, "beta": 94.49}, "sites": [["Sr", "2a", 0, 0, 0], ["Ni", "2c", 0, 0, 0.5], ["P", "4i", 0.3699, 0, 0.6989], ["O", "4i", 0.2366, 0, 0.5337], ["O", "4i", 0.3111, 0, 0.8927], ["O", "8j", 0.0118, 0.2512, 0.3124]], "relaxed_in": "r²SCAN+U (U = 2.4 eV on Ni)", "starting_structure": "a calculated one from the Alexandria database"}, "values": {"band_gap_eV": 2.09, "gap_type": "indirect", "valence_top_at": "zone-boundary point k = (0, 0, 0.5)", "conduction_bottom_at": "zone-boundary point k = (0.5, 0.5, 0)", "least_direct_gap_eV": 2.38, "least_direct_gap_at": "zone-boundary point k = (0, 0, 0.5)", "band_gap_with_spin_orbit_eV": 2.1}, "ground_state": {"method": "r²SCAN+U", "program": "dft", "energy_above_hull_meV_per_atom": 136, "band_gap_eV": 0.94, "magnetic_order": "none"}, "notes_on_the_results": {"notes": ["The gap with spin–orbit coupling is HSE06's, plus the 0.01 eV that the coupling adds to the gap in r²SCAN on this structure."]}, "run_times": {"this_property": ["HSE06 single point with band energies (12 atoms, 108 k-points, bands at 5 k-points): 24 s on 16 vCPUs (AMD EPYC).", "r²SCAN single point, 2 runs (12 atoms): 9 s (64 k-points) and 17 s (288 k-points) on 4 vCPUs (AMD EPYC).", "r²SCAN single point with band energies (12 atoms, 180 k-points, bands at 235 k-points): 11 s on 16 vCPUs (AMD EPYC).", "r²SCAN single point with band energies (12 atoms, 180 k-points, bands at 64 k-points): 19 s on 4 vCPUs (AMD EPYC).", "r²SCAN+SOC single point with band energies (12 atoms, 108 k-points, with a search for the band edges over many further k-points): 8 s on 16 vCPUs (AMD EPYC).", "Together these used 14 vCPU-minutes.", "Of these, the runs added for a hybrid functional (methods run: HSE06) used 6.4 vCPU-minutes.", "Of these, the runs added for a study of the band edges with spin–orbit coupling (methods run: r²SCAN, r²SCAN+SOC) used 8.1 vCPU-minutes.", "A calculation may also rest on runs that weren't added for it."]}}